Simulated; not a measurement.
{"formula": "LaMgB5O10", "space_group": "P2_1/c", "property": "orbital make-up of the electronic states", "method": {"name": "r²SCAN, with Löwdin's projections of the states", "program": "our DFT code", "known_error": "In our tests on 61 crystals, our DFT code and VASP agreed within 0.05 eV on a centre and 1 point on a share nine times in ten, but another choice of orbitals often changes a share by 10 to 60% of itself, and typically moves a centre by 0.1 eV, or by 0.3 for an early metal's d and 0.7 for a metal's p."}, "notes": ["Our DFT code projects the states on free atoms' orbitals, made orthogonal by Löwdin's method, and our own script averages over energy, so counts and shares are approximate.", "A shell's centre is the mean energy of the middle 80% of its filled states, over all its element's atoms, and its marks are the means around their 10% and 90% points. Its count includes its share of the bonds, so a formally empty shell has one too.", "What a shell has below the lowest energy that is counted, as in the 2s bands of N, O and F, is left out, so its count can be short.", "Energies are from the valence-band top, and states are counted down to −12 eV. A shell may have gaps between its marks, so its centre is a mean and needn't be a level. Weight in a distant band can pull a mark far out, and the centre too.", "The shares of the highest filled and the lowest empty state are means over any states that are degenerate with them. Those within 0.3 eV can differ, since a flatter band nearby can outweigh that state.", "The rest of the states lies in shells that aren't named, such as most elements' outer s, or in no orbital, as between the atoms. Most metals' empty p shells aren't projected on, so their neighbours' counts and shares take in part of that weight.", "The d shell of La is wide enough to take in part of the neighbours' states, so its weight in the filled states can be too high.", "The f shell of La is empty in the free atom, so its count is mixed in from other states, and its weight in the filled states depends much on the projection.", "r²SCAN puts the empty f levels of La too low, so their share of the lowest empty states can be too high.", "The remaining notes are on the crystal's structure and ground state.", "The gap in r²SCAN is typically 20 to 30% too narrow, by our tests."], "values": {"filled_shells": {"La 5d": {"electrons_per_atom": 1.1, "centre_eV": -2.75, "lower_mark_eV": -5.8, "upper_mark_eV": -0.9}, "La 4f": {"electrons_per_atom": 0.2, "centre_eV": -1.8, "lower_mark_eV": -4.9, "upper_mark_eV": -0.4}, "B 2p": {"electrons_per_atom": 1.1, "centre_eV": -5.05, "lower_mark_eV": -7.3, "upper_mark_eV": -2.3}, "O 2p": {"electrons_per_atom": 4.9, "centre_eV": -2.86, "lower_mark_eV": -6.9, "upper_mark_eV": -0.5}}, "shares_within_0.3_eV_of_the_valence_band_top_percent": {"O 2p": 96, "La 5d": 1, "B 2p": 1, "the rest": 2}, "shares_within_0.3_eV_of_the_conduction_band_bottom_percent": {"La 4f": 96, "La 5d": 2, "O 2p": 1, "the rest": 1}, "shares_of_the_highest_filled_state_percent": {"O 2p": 96, "La 5d": 1, "B 2p": 1, "the rest": 2}, "shares_of_the_lowest_empty_state_percent": {"La 4f": 95, "La 5d": 2, "B 2p": 1, "O 2p": 1, "the rest": 1}}, "structure": {"cell": {"a": 8.815, "b": 7.611, "c": 12.689, "beta": 131.69}, "sites": [["La", "4e", 0.0514, 0.1887, 0.2348], ["Mg", "4e", 0.4889, 0.5872, 0.8793], ["B", "4e", 0.0984, 0.6707, 0.6116], ["B", "4e", 0.1594, 0.5934, 0.0103], ["B", "4e", 0.2683, 0.0335, 0.0517], ["B", "4e", 0.3582, 0.585, 0.2702], ["B", "4e", 0.4881, 0.1851, 0.9159], ["O", "4e", 0.0318, 0.7201, 0.9927], ["O", "4e", 0.0811, 0.1043, 0.9137], ["O", "4e", 0.1238, 0.5346, 0.8954], ["O", "4e", 0.2187, 0.7237, 0.243], ["O", "4e", 0.233, 0.5226, 0.6454], ["O", "4e", 0.318, 0.627, 0.5101], ["O", "4e", 0.3247, 0.5373, 0.1424], ["O", "4e", 0.327, 0.0771, 0.8166], ["O", "4e", 0.4367, 0.1559, 0.1237], ["O", "4e", 0.4392, 0.1524, 0.4314]], "relaxed_in": "r²SCAN", "starting_structure": "a measured one from the Crystallography Open Database"}, "ground_state": {"method": "r²SCAN", "program": "our DFT code", "energy_above_hull_meV_per_atom": 0, "magnetic_order": "none"}, "run_times": {"this_property": ["Our DFT code, r²SCAN single point with density of states (68 atoms, 36 k-points, 336-point k-mesh for the density of states): 3.3 min on 16 vCPUs (AMD EPYC)."]}}